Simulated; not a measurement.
{"formula": "BiIn2Te4", "space_group": "P4/nnc", "property": "lattice thermal conductivity", "of": {"temperature_K": 300}, "method": {"name": "the phonons' Boltzmann equation with three-phonon, four-phonon and isotope scattering, and wave-like tunnelling between branches, on forces from r²SCAN+rVV10", "program": "The DFT code, phono3py 4.13 and FourPhonon 1.3, with our own scripts for the force constants", "known_error": "In our test of r²SCAN near 300 K on 44 crystals that are bonded in three dimensions, it lay typically 13% above single crystals' measured values and 50% above polycrystals', and one in ten was off by a factor of 2."}, "notes": ["The crystal is taken as perfectly ordered, and any mixing of its elements on one kind of site, as in a solid solution, would usually lower the conductivity, and greatly if their masses differ widely.", "The conductivity is a mean over directions, for the perfect lattice as it is at 0 K, whether or not that survives to this temperature.", "The force constants were fitted to the forces in 50 randomly displaced supercells, with Born charges found by perturbation theory with r²SCAN.", "The strongest bonds set the cubic forces' share, which says little of a loosely held atom.", "The carriers' medians are weighted by the heat that each mode carries, and that of the free path needn't be the product of the other two. These medians follow whichever modes still carry the heat, so more scattering can raise them.", "Branches are counted from the lowest at each wavevector.", "The phonons' mesh has 245 wavevectors, and a listed mode's share of the heat is that of all its equivalent wavevectors together. The modes nearest Γ also stand for the longer waves that the mesh misses, so their shares, and those of the lowest frequencies, depend on the mesh.", "Tunnelling between branches is in the conductivity, and is left out of the shares of the heat and of the medians.", "An element's sites are numbered in the order in which the structure lists them.", "Wavevectors q are in the reciprocal axes of the conventional cell.", "The vibrations are calculated without spin–orbit coupling, which can shift them with such heavy atoms.", "The remaining notes are on the crystal's structure and ground state.", "Without spin–orbit coupling, the gap in r²SCAN+rVV10 of a compound of Pb, Bi or Po can be far wider than the real one, as it is in PbTe and Bi₂Te₃.", "With spin–orbit coupling a gap in r²SCAN+rVV10 is usually too narrow, so it needn't be nearer the real one than the gap without."], "caution": "The crystal's structure or ground state is in some doubt; see the notes after the results.", "values": {"conductivity_W_per_m_K": 1.4, "conductivity_by_axis_W_per_m_K": {"a": 1.1, "b": 1.1, "c": 2.0}, "isotopically_pure_conductivity_W_per_m_K": 1.5, "conductivity_in_100_nm_grains_W_per_m_K": 0.94, "conductivity_by_axis_within_one_100_nm_grain_W_per_m_K": {"a": 0.71, "b": 0.71, "c": 1.4}, "frequency_below_which_heat_is_carried_in_100_nm_grains_cm-1": {"50%": 27, "90%": 112}, "percent_of_heat_by_the_lowest_three_branches_in_100_nm_grains": 45, "lattice_thermal_diffusivity_mm2_per_s": 1.3, "isochoric_heat_capacity_MJ_per_m3_K": 1.12, "heat_carriers": {"median_free_path_nm": 50, "median_speed_km_per_s": 1.3, "median_lifetime_ps": 43, "percent_of_heat_capacity_that_carries_half_the_heat": 0.93}, "frequency_below_which_heat_is_carried_cm-1": {"50%": 22, "90%": 75}, "percent_of_heat_by_frequency_cm-1": {"0 to 20": 46, "20 to 40": 31, "40 to 60": 8, "60 to 80": 7, "80 to 100": 2, "100 to 120": 2, "120 to 140": 1, "over 140": 5}, "percent_of_heat_by_branch": {"1": 17, "2": 20, "3": 21, "4": 8, "5": 6, "6": 1, "7 to 84": 27}, "modes_that_carry_the_most_heat": [{"branch": 3, "at": "q = (1/7, 0, 1/5)", "equivalent_wavevectors": 8, "frequency_cm-1": 18, "speed_km_per_s": 2.2, "lifetime_ps": 63, "percent_of_heat": 4.9}, {"branch": 3, "at": "q = (1/7, 0, 0)", "equivalent_wavevectors": 4, "frequency_cm-1": 14, "speed_km_per_s": 2.3, "lifetime_ps": 77, "percent_of_heat": 3.9}, {"branch": 3, "at": "q = (0, 0, 1/5)", "equivalent_wavevectors": 2, "frequency_cm-1": 14, "speed_km_per_s": 2.8, "lifetime_ps": 130, "percent_of_heat": 3.9}, {"branch": 2, "at": "q = (1/7, 0, 1/5)", "equivalent_wavevectors": 8, "frequency_cm-1": 12, "speed_km_per_s": 1.6, "lifetime_ps": 96, "percent_of_heat": 3.6}, {"branch": 1, "at": "q = (1/7, 0, 0)", "equivalent_wavevectors": 4, "frequency_cm-1": 8, "speed_km_per_s": 1.4, "lifetime_ps": 160, "percent_of_heat": 3.0}, {"branch": 3, "at": "q = (1/7, 1/7, 1/5)", "equivalent_wavevectors": 8, "frequency_cm-1": 21, "speed_km_per_s": 1.9, "lifetime_ps": 48, "percent_of_heat": 2.4}, {"branch": 2, "at": "q = (1/7, 1/7, 1/5)", "equivalent_wavevectors": 8, "frequency_cm-1": 15, "speed_km_per_s": 1.5, "lifetime_ps": 78, "percent_of_heat": 2.4}, {"branch": 1, "at": "q = (1/7, 0, 1/5)", "equivalent_wavevectors": 8, "frequency_cm-1": 10, "speed_km_per_s": 1.3, "lifetime_ps": 82, "percent_of_heat": 2.1}], "heat_capacity_weighted_anharmonic_linewidth_percent_of_frequency": 1.7, "cubic_forces_at_classical_thermal_displacements_percent_of_harmonic": 20, "four_phonon_percent_of_heat_carrying_phonons_scattering": 12, "tunnelling_percent_of_conductivity": 6}, "structure": {"origin_choice": 2, "cell": {"a": 8.384, "c": 14.371}, "sites": [["Bi", "4e", 0.25, 0.25, 0.1386], ["In", "4c", 0.25, 0.75, 0.75], ["In", "4d", 0.25, 0.75, 0], ["Te", "16k", 0.0588, 0.5751, 0.1258]], "relaxed_in": "r²SCAN+rVV10", "starting_structure": "a guess, made by putting other elements into another crystal's structure, and relaxing or resizing it with learned potentials"}, "ground_state": {"method": "r²SCAN+rVV10", "program": "dft", "energy_above_hull_meV_per_atom": 0, "magnetic_order": "none"}, "notes_on_the_results": {"notes": ["The conductivity would be 15% higher without four-phonon scattering, and unchanged in the relaxation-time approximation.", "Our own correction for the longest sound waves, which phono3py's mesh samples poorly, gives 12% of the conductivity.", "The grains' walls are taken to scatter every phonon. The conductivity in grains includes 0.09 W/(m K) of tunnelling, which was calculated again with the walls' scattering added to the modes' widths. The values by axis within one grain include tunnelling.", "Tunnelling isn't calculated again for the mean values without four-phonon scattering and with one isotope of each element, but is held at 0.09 W/(m K).", "By the fitted force constants, the lowest optical mode at Γ is 22 cm⁻¹, moving the atoms mostly perpendicular to c, with 48% of its kinetic energy on Te, 36% on Bi and 16% on In (15% on In1); and the lowest mode of the waves that double the cell, at Z, is 15 cm⁻¹, moving the atoms mostly perpendicular to c, with 51% of its kinetic energy on Te, 26% on Bi and 23% on In (13% on In1). Under 40 cm⁻¹ the fit can be off by tens of cm⁻¹, and can hide a weak instability. A mode can be low because its atoms are heavy, so these shares needn't show which atom is held most loosely.", "A separate calculation of its harmonic spectrum, by frozen waves, found no imaginary mode at its own wavevectors.", "The remaining notes are on the crystal's structure and ground state.", "The ground state's band edges weren't searched for again with spin–orbit coupling, so its gap with that may be too wide."]}, "run_times": {"this_property": ["Drawing of randomly displaced supercells: 1 s on 4 vCPUs (AMD EPYC).", "r²SCAN+rVV10 single point, 54 runs: from 18 s (112 atoms, 1 k-point) to 2.9 min (140 atoms, 2×2×2 k-mesh) on 16 vCPUs (AMD EPYC), summing to 40 min.", "r²SCAN DFPT permittivity and Born charges with their ground state (28 atoms, 36 k-points, further k-points of its own for the field's response): 2.4 min on 16 vCPUs (AMD EPYC).", "phono3py and FourPhonon, phonon Boltzmann transport with three-phonon scattering and randomly sampled four-phonon processes, after a fit of force constants to given forces (28 atoms, 245 three-phonon q-points): 7.7 min on 16 vCPUs (AMD EPYC).", "Together these used 13 vCPU-hours."]}}